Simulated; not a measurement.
{"formula": "CrUI6", "space_group": "C2/m", "property": "band gap", "method": {"name": "HSE06, without phonons or spin–orbit coupling", "program": "dft", "known_error": "We have no test on such magnets, and in our tests on four magnetic dioxides of actinides HSE06 missed the measured gap by 0.3 eV on average."}, "notes": ["The least direct gap is taken within one spin.", "HSE06's band edges were sought on its k-mesh, at points where the ground state's bands lie at or near their edges, and where its own levels pointed to a narrower gap. So a place that symmetry doesn't fix is usually taken from those bands, and is only rough.", "HSE06 can hold up moments and open a false gap in a compound that is really a metal, as many with one d electron or a mixed valence are.", "HSE06 with spin–orbit coupling isn't set up here for magnets.", "Spin–orbit coupling, which is left out, splits a partly filled f shell, and may change this gap markedly.", "Coordinates of k are in the reciprocal axes of the conventional cell.", "The remaining notes are on the crystal's structure and ground state.", "A partly filled 5f shell has several states in r²SCAN, and a calculation can end in one that is up to 0.1 eV per atom above the lowest, with another gap and another ranking of the magnetic orders.", "The ground state's moments on uranium are the spins alone, without the orbital moments that spin–orbit coupling brings. The real moments on uranium, and their order, may be quite different, or they may vanish.", "r²SCAN puts the filled 5f levels of uranium too high and the empty ones too low, so the real gap may be much wider than r²SCAN's, as it was by 1.5 to 2 eV in our tests of three dioxides.", "The ground state's two gaps alone don't show whether spin–orbit coupling has inverted the bands.", "r²SCAN+U+rVV10 can choose the wrong magnetic order, or give one to a crystal that really has none."], "structure": {"cell": {"a": 7.2, "b": 12.604, "c": 7.159, "beta": 88.48}, "sites": [["Cr", "2a", 0, 0, 0], ["U", "2c", 0, 0, 0.5], ["I", "4i", 0.3185, 0, 0.7747], ["I", "8j", 0.1633, 0.1622, 0.2374]], "relaxed_in": "r²SCAN+U+rVV10 (U = 1 eV on Cr)", "starting_structure": "a guess, made by putting other elements into a known structure and scaling its cell"}, "values": {"band_gap_eV": 1.58, "gap_type": "indirect, but nearly direct", "valence_top_at": "zone-boundary point k = (0, 1, 0)", "conduction_bottom_at": "near k = (0.33, 1, 0.33)", "least_direct_gap_eV": 1.6, "least_direct_gap_at": "zone-boundary point k = (0, 1, 0)", "band_gap_with_spin_orbit_eV": null, "sizes_of_the_largest_moments_within_atomic_spheres_μB": {"Cr": 3.67, "U": 2.1}}, "ground_state": {"method": "r²SCAN+U+rVV10", "program": "dft", "energy_above_hull_meV_per_atom": 43, "band_gap_eV": 0.24, "band_gap_with_spin_orbit_eV": 0.49, "magnetic_order": "ferromagnetic"}, "notes_on_the_results": {"notes": ["Both edges belong to the majority spin."]}, "run_times": {"this_property": ["HSE06 single point with band energies, 3 runs (8 atoms, 3×3×3 k-mesh, spin-polarised): from 6.0 min to 11 min (both of those: bands at 6 k-points) on 16 vCPUs, summing to 26 min.", "PBEsol+U single point, 2 runs (8 atoms, 8 k-points, spin-polarised): 25 s to 2.8 min each on 4 vCPUs (Intel Xeon).", "PBEsol+U search for the lowest filling of the orbitals (8 atoms, 8 k-points, spin-polarised, light settings): 7.5 min on 4 vCPUs (Intel Xeon).", "Together these used 7.7 vCPU-hours."]}}